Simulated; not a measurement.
{"property": "binding energies and charge levels of a defect pair", "host": "silicon", "formula": "Si", "space_group": "Fd-3m", "defect": "Pt on a site of Si next to an interstitial O", "symbol": "Pt_Si–O_i", "method": "The defects' values and the gaps are calculated by DFT, and not measured. The main ones are the hybrid HSE06's, with r²SCAN's beside them where those were obtained. The program is the DFT code, a plane-wave PAW code, at 420 eV, with one mean-value k-point in each supercell. In every functional the cell is held at r²SCAN's lattice, and the host's sites and the distances between them are r²SCAN's. At each charge r²SCAN relaxed many starts in the small cell (sites, bonds made or broken, spins and random moves), and the best of those in the main cell. HSE06 then relaxed the best few at the charges that might be stable, with further starts where a carrier might settle on one atom. In the main cell the lowest states' energies add r²SCAN's change from that k-point to a 2×2×2 mesh. Charged cells have Kumagai and Oba's correction (Phys. Rev. B 89, 195205), by our own code, with the static permittivity. Band edges are the perfect crystal's in the same functional, a hybrid's from a coarse mesh plus r²SCAN's change to a fine one, and they aren't shifted to the measured gap. As a check of the size, r²SCAN's lowest structures were relaxed again in the large cell. There is no spin–orbit coupling, dispersion term or vibrational energy. Each run's spin is collinear and fixed. Open shells with no net spin were tried only on dangling bonds in a covalent crystal, or where some moments had turned over by themselves. Holes on separate anions were mostly tried only with parallel spins, so their net spin is undecided.", "known_error": "Against 60 measured levels of pairs, most of them in Si and none a deep one in an oxide, this method's HSE06 missed by 0.09 eV on average and by at most 0.42, so close levels or spins may be in the wrong order, and 14 of the 60 came out metastable or at or beyond a band's edge. Against 18 measured binding energies HSE06 missed by 0.21 eV on average and by at most 0.74, nearly always binding too strongly. Other functionals' values weren't checked against measurements. Levels in wide-gap oxides and nitrides are probably less sure, since they move with the share of exact exchange. The large cell moved about 95% of r²SCAN's levels and bindings by 0.09 eV or less, though it tends to move a layered host's further. Searching 61 defects again, with three times the random moves, found a lower state in HSE06 for 5 of them, by 0.2 to 0.5 eV, and at 7 of 183 stable charges.", "definitions": "The two parts are nearest neighbours of their kinds of site, and an interstitial lies beside its partner or on an atom beside it. A binding energy is the separate parts' energy less the pair's, so it's positive where they attract. At a fixed charge the parts share it in the cheapest way that their counted states allow, which may leave a hole (h⁺) or an electron (e⁻) to the crystal. At a given Fermi level each has its own stable charge, and electrons come and go at that level. A neutral defect is the lowest of its neutral state and its charged ones with their carriers given to the crystal, at the band's edge or self-trapped. Each charge has the lowest sites, shape and spin that were found for it, so a level may join states on unlike sites. Levels are thermodynamic. Stable charges, structures and unlabelled values are HSE06's. A level at or just beyond an edge is of a localised state, and may lie inside the real gap, above all where HSE06's is too narrow. Another functional's values are for the same charges, from its own valence band, and may lie outside its own gap. They're left out where no such state was obtained in it, or its lowest isn't counted. A state isn't counted if a carrier has over 30% of its weight spread on the far half of the atoms, so shallow, hydrogen-like levels are missing, and such a donor or acceptor shows as charged across the gap. Nor is one in which the host breaks down at an extreme charge, by joining its anions with more holes than the parts bring or by further atoms leaving their sites, though most that have a milder charge's shape do count, as do most pairs with v_O at +2. Such states weren't searched in full. A state's energy is its cell's less the perfect cell's, with its electrons exchanged at the valence band's top and no reservoir for its atoms. Its nearest atoms are in Å from its middle. An atom's moment is the spin in its share of the cell, which can be a neighbour's dangling bond's. A small v is a vacancy.", "notes_with_values_in_HSE06_unless_they_name_another_method": ["Some of these results are doubtful; see the notes after them."], "band_gap_eV": {"HSE06": 1.14, "r2SCAN": 0.77}, "binding_energies": {"at_fixed_charge": [{"reaction": "Pt_Si(+1) + O_i(0) → Pt_Si–O_i(+1)", "binding_eV": {"HSE06": 0.33, "r2SCAN": 0.31, "r2SCAN_in_the_large_cell": 0.31}}, {"reaction": "Pt_Si(0) + O_i(0) → Pt_Si–O_i(0)", "binding_eV": {"HSE06": 0.64, "r2SCAN": 0.58, "r2SCAN_in_the_large_cell": 0.55}}, {"reaction": "Pt_Si(-1) + O_i(0) → Pt_Si–O_i(-1)", "binding_eV": {"HSE06": 0.56, "r2SCAN": 0.5, "r2SCAN_in_the_large_cell": 0.49}}], "by_fermi_level_in_HSE06": [{"fermi_level": "the valence band's top", "reaction": "Pt_Si(+2) + O_i(0) + e⁻ → Pt_Si–O_i(+1)", "binding_eV": {"HSE06": 0.28}}, {"fermi_level": "mid-gap", "reaction": "Pt_Si(0) + O_i(0) → Pt_Si–O_i(0)", "binding_eV": {"HSE06": 0.64}}, {"fermi_level": "the conduction band's bottom", "reaction": "Pt_Si(-1) + O_i(0) → Pt_Si–O_i(-1)", "binding_eV": {"HSE06": 0.56}}], "between_neutral_defects_in_HSE06": {"binding_eV": {"HSE06": 0.64}, "with_their_carriers_in_the_crystal": []}}, "stable_charges_in_HSE06": [1, 0, -1], "charge_transition_levels": [{"transition": "(+1/0)", "above_valence_band_eV": {"HSE06": 0.08, "r2SCAN": -0.01, "r2SCAN_in_the_large_cell": 0.02}, "below_conduction_band_in_HSE06_eV": 1.06}, {"transition": "(0/-1)", "above_valence_band_eV": {"HSE06": 0.92, "r2SCAN": 0.71, "r2SCAN_in_the_large_cell": 0.73}, "below_conduction_band_in_HSE06_eV": 0.22}], "parts_alone": {"Pt_Si": {"stable_charges_in_HSE06": [2, 1, 0, -1], "charge_transition_levels": [{"transition": "(+2/+1)", "above_valence_band_eV": {"HSE06": 0.05, "r2SCAN": -0.06, "r2SCAN_in_the_large_cell": -0.04}, "below_conduction_band_in_HSE06_eV": 1.09}, {"transition": "(+1/0)", "above_valence_band_eV": {"HSE06": 0.38, "r2SCAN": 0.27, "r2SCAN_in_the_large_cell": 0.26}, "below_conduction_band_in_HSE06_eV": 0.76}, {"transition": "(0/-1)", "above_valence_band_eV": {"HSE06": 0.84, "r2SCAN": 0.63, "r2SCAN_in_the_large_cell": 0.67}, "below_conduction_band_in_HSE06_eV": 0.3}]}, "O_i": {"stable_charges_in_HSE06": [0], "charge_transition_levels": []}}, "states": [{"method": "HSE06, with r²SCAN's change to the finer mesh in its energy", "charge": 2, "stable_for_fermi_levels_eV": null, "net_spin_μB": 0, "structure": "One O lies between the sites, with 2 Si at 1.60 to 1.63 Å. One Pt lies on a 4-fold site of Si, with 4 Si at 2.34 to 2.39 Å and 1 O at 2.99 Å. Those two atoms are 2.99 Å apart. Of the host's other atoms, these have drawn apart: Si–Si from 2.36 to 3.21 Å.", "energy_eV": {"HSE06": -12456.025}, "of_which_Kumagai_Oba_correction_eV": 0.469}, {"method": "HSE06, with r²SCAN's change to the finer mesh in its energy", "charge": 1, "stable_for_fermi_levels_eV": [0.0, 0.08], "net_spin_μB": 1, "structure": "One O lies between the sites, with 2 Si at 1.61 to 1.62 Å. One Pt lies on a 4-fold site of Si, with 4 Si at 2.33 to 2.38 Å and 1 O at 2.98 Å. Those two atoms are 2.98 Å apart. Of the host's other atoms, these have drawn apart: Si–Si from 2.36 to 3.22 Å. Its largest moments, in μB, are 0.17 on Pt and 0.11 on Si.", "energy_eV": {"HSE06": -12456.198}, "of_which_Kumagai_Oba_correction_eV": 0.15, "nearest_atoms": ["O 1.03 1.04 -0.28", "Pt -1.03 -1.04 0.28", "Si 0.17 0.17 -1.32", "Si 2.02 2.03 0.54", "Si -2.30 -2.30 -1.21", "Si 0.46 -2.19 1.73", "Si -2.19 0.46 1.72", "Si 0.52 3.30 1.77", "Si 3.30 0.52 1.77", "Si -1.01 1.80 -2.52", "Si 1.80 -1.01 -2.52", "Si 3.26 3.26 -1.02"]}, {"method": "HSE06, with r²SCAN's change to the finer mesh in its energy", "charge": 0, "stable_for_fermi_levels_eV": [0.08, 0.92], "net_spin_μB": 0, "structure": "One Pt lies on a 4-fold site of Si, with 4 Si at 2.31 to 2.35 Å and 1 O at 2.99 Å. One O lies between the sites, with 2 Si at 1.62 Å. Those two atoms are 2.99 Å apart. Of the host's other atoms, these have drawn apart: Si–Si from 2.36 to 3.23 Å.", "energy_eV": {"HSE06": -12456.116}, "of_which_Kumagai_Oba_correction_eV": 0, "nearest_atoms": ["Pt -1.05 -1.03 0.28", "O 1.05 1.03 -0.28", "Si 2.02 2.02 0.55", "Si 0.15 0.15 -1.31", "Si -2.25 -2.25 -1.28", "Si -2.10 0.44 1.79", "Si 0.43 -2.09 1.78", "Si 1.81 -0.98 -2.51", "Si 3.31 0.53 1.79", "Si -0.98 1.82 -2.51", "Si 0.52 3.31 1.79", "Si 3.27 3.27 -1.00"], "next_state_found": {"method": "HSE06", "higher_by_eV": {"HSE06": 0.34}, "net_spin_μB": 2, "structure": "One Pt lies on a 4-fold site of Si, with 4 Si at 2.31 to 2.37 Å. One O lies between the sites, with 2 Si at 1.61 to 1.62 Å. Those two atoms are 2.99 Å apart. Of the host's other atoms, these have drawn apart: Si–Si from 2.36 to 3.22 Å. Its largest moments, in μB, are 0.42 on Pt, 0.24 on Si, 0.24 on Si and 0.13 on Si."}}, {"method": "HSE06, with r²SCAN's change to the finer mesh in its energy", "charge": -1, "stable_for_fermi_levels_eV": [0.92, 1.14], "net_spin_μB": 1, "structure": "One Pt lies on a 4-fold site of Si, with 4 Si at 2.29 to 2.35 Å. One O lies between the sites, with 2 Si at 1.61 to 1.62 Å. Those two atoms are 3.00 Å apart. Of the host's other atoms, these have drawn apart: Si–Si from 2.36 to 3.23 Å. Its largest moments, in μB, are 0.21 on Pt, 0.15 on Si and 0.15 on Si.", "energy_eV": {"HSE06": -12455.195}, "of_which_Kumagai_Oba_correction_eV": 0.038, "nearest_atoms": ["Pt -1.04 -1.03 0.33", "O 1.04 1.03 -0.33", "Si 2.00 2.00 0.54", "Si 0.11 0.11 -1.29", "Si -2.22 -2.22 -1.24", "Si 0.47 -2.17 1.72", "Si -2.17 0.47 1.73", "Si 1.79 -1.00 -2.50", "Si -0.99 1.78 -2.50", "Si 3.29 0.50 1.78", "Si 0.50 3.29 1.78", "Si 3.25 3.25 -1.00"], "next_state_found": {"method": "HSE06", "higher_by_eV": {"HSE06": 0.41}, "net_spin_μB": 1, "structure": "One O lies between the sites, with 3 Si at 1.76 to 1.92 Å. One Pt lies 0.65 Å from a 4-fold site of Si, with 5 Si at 2.32 to 2.47 Å. Those two atoms are 3.37 Å apart. Of the host's other atoms, these have drawn apart: Si–Si from 2.36 to 3.26 Å. Its largest moments, in μB, are 0.22 on Pt, 0.16 on Si and 0.11 on Si."}}, {"method": "HSE06, with r²SCAN's change to the finer mesh in its energy", "charge": -2, "stable_for_fermi_levels_eV": null, "net_spin_μB": 0, "structure": "One O lies between the sites, with 2 Si at 1.61 to 1.63 Å. One Pt lies on a 4-fold site of Si, with 4 Si at 2.26 to 2.33 Å. Those two atoms are 3.07 Å apart. Of the host's other atoms, these have drawn apart: Si–Si from 2.36 to 3.23 Å.", "energy_eV": {"HSE06": -12453.868}, "of_which_Kumagai_Oba_correction_eV": 0.269}], "search": {"charges_tried": [-4, -3, -2, -1, 0, 1, 2, 3, 4], "r2SCAN_relaxations_in_the_small_cell": 542, "r2SCAN_relaxations_in_the_main_cell": 23, "HSE06_relaxations": 9}, "host_crystal": {"lattice": "relaxed in r²SCAN", "primitive_cell_Å": ["0.0000 2.7221 -2.7221", "-2.7221 -2.7221 0.0000", "0.0000 2.7221 2.7221"], "atoms_Å": ["Si -2.0415 0.6805 -2.0416", "Si -0.6805 2.0416 2.0416"], "static_permittivity_in_r2SCAN_xx_yy_zz": [11.7, 11.7, 11.7], "supercells": {"small": {"atoms": 64, "nearest_image_Å": 10.9}, "main": {"atoms": 216, "nearest_image_Å": 16.3, "matrix": [[-3, -6, -3], [-3, 0, 3], [-3, 0, -3]], "k_point": [0.23, -0.23, -0.25]}, "large": {"atoms": 512, "nearest_image_Å": 21.8}}}, "notes_on_the_results": {"notes_with_values_in_HSE06_unless_they_name_another_method": ["Pt_Si(0) has another spin within 0.1 eV, so its spin is undecided.", "Pt_Si(-1) has another spin within 0.1 eV, so its spin is undecided."]}, "run_times": ["search of many r²SCAN relaxations, four at a time, in the small cell, 14 runs (64 to 65 atoms): 481 to 2,627 s each on 16 vCPUs (AMD EPYC, Intel Xeon).", "r²SCAN relaxation, in the main cell, 24 runs: 70 to 469 s each on 8 vCPUs (AMD EPYC, Intel Xeon).", "HSE06 band edges, in the primitive cell (2 atoms): 7 s on 32 vCPUs (AMD EPYC).", "r²SCAN band edges, in the primitive cell, 2 runs (2 atoms): 6 to 14 s each on 32 vCPUs (AMD EPYC).", "HSE06 relaxation, in the main cell, 10 runs: 7 to 17 s each on one H100.", "r²SCAN single point, in the main cell on 2×2×2 k-points, 17 runs: 87 to 330 s each on 16 vCPUs (AMD EPYC, Intel Xeon).", "r²SCAN single point, in the main cell, 6 runs: 68 to 135 s each on 8 vCPUs (AMD EPYC).", "r²SCAN relaxation, in the large cell: 113 s on 32 vCPUs (AMD EPYC).", "r²SCAN relaxation, in the large cell, 5 runs: 10 to 18 s each on one H100."]}